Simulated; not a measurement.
{"formula": "NbRhPtZn", "space_group": "I-4m2", "property": "electric field gradients and quadrupole couplings", "method": {"name": "r²SCAN", "program": "dft", "known_error": "These runs use's own PAW data, which differ from the ground state's."}, "notes": ["The gradients are for atoms at rest. Vzz is the tensor's principal value of largest size. A coupling is the size of eQVzz/h, for the isotope's tabulated quadrupole moment Q (Stone, IAEA, INDC(NDS)-0833, 2021).", "Spin–orbit coupling is left out, which can move the gradients at and beside Pt. In our tests it moved some heavy elements' by next to nothing, and Bi's in Bi₂Se₃ by over half.", "We haven't compared a gradient at Pt with measurement, so the known error doesn't cover it."], "caution": "Some of these results are doubtful; see the notes after them.", "structure": {"cell": {"a": 3.98, "c": 7.524}, "sites": [["Nb", "2a", 0, 0, 0], ["Rh", "2c", 0, 0.5, 0.25], ["Pt", "2d", 0, 0.5, 0.75], ["Zn", "2b", 0, 0, 0.5]], "relaxed_in": "r²SCAN", "starting_structure": "a calculated one from the Alexandria database"}, "values": {"sites": {"Nb": {"Vzz_1e21_V_per_m2": -0.63, "asymmetry": 0.0, "isotope": "93Nb", "quadrupole_coupling_size_MHz": 4.85, "highest_NQR_line_MHz": 0.808}, "Rh": {"Vzz_1e21_V_per_m2": -2.58, "asymmetry": 0.0}, "Pt": {"Vzz_1e21_V_per_m2": -3.1, "asymmetry": 0.0, "Vzz_axis": "along c"}, "Zn": {"Vzz_1e21_V_per_m2": 0.86, "asymmetry": 0.0, "isotope": "67Zn", "quadrupole_coupling_size_MHz": 2.54, "highest_NQR_line_MHz": 0.762}}}, "ground_state": {"method": "r²SCAN", "program": "dft", "energy_above_hull_meV_per_atom": 15, "magnetic_order": "none"}, "notes_on_the_results": {"notes": ["By Löwdin's projections in the DFT code, Pt's d orbitals hold 8.94 electrons, and dxy + dx²−y² − (dxz + dyz)/2 − dz² is −0.04, with z along the axis of Vzz. These counts move charge from anions to cations, so they compare only between sites with like neighbours, and to about 0.03 electron. A positive imbalance makes Vzz more positive, but uneven p orbitals, which aren't counted, often outweigh it.", "The gradient at Pt is what is left of large parts that cancel.", "At Nb, Rh and Zn, a coarser mesh of k-points may change the gradient by up to a quarter, or by 0.04 × 10²¹ V/m² where it is small."]}, "run_times": {"this_property": ["r²SCAN single point with electric field gradients (4 atoms, 18,000 k-points): 71 s on 4 vCPUs (Intel Xeon).", "r²SCAN single point with electric field gradients on a coarser k-mesh as a check (4 atoms, 6,615 k-points): 35 s on 4 vCPUs (Intel Xeon).", "r²SCAN single point (4 atoms, 3,456 k-points): 23 s on 4 vCPUs (AMD EPYC).", "Together these used 8.6 vCPU-minutes."]}}